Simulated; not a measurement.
{"formula": "Mn3Cr3Ti2O16", "space_group": "P1", "property": "relaxed structure and formation energy", "method": {"name": "r²SCAN+U (U = 1.7 eV on Mn, 1 eV on Cr and 1.4 eV on Ti)", "program": "dft", "known_error": "On oxides and halides with a U in our tests, it missed measured formation enthalpies by 0.03 eV per atom and volumes by 1% on average. Its competing phases and elements may have used any of our builds. Put on one zero, their energies agreed within 0.13 meV per atom in nine of ten, but about one magnetic run in fifty ended in another state."}, "notes": ["A learned potential took the relaxation's first steps, and DFT finished it. No distortion of lower symmetry was looked for, except any that an order of spins or orbitals brings, so the crystal may be unstable against one.", "The hull is built from a list of measured and predicted phases of these elements, in the same method. Most of those were relaxed by a learned potential and then loosely by DFT, which in a few left the potential's cell as it was.", "The energies of the metals with a U, and of O₂, F₂ and Cl₂, each have a shift that is fitted to measured formation enthalpies.", "A label such as Mn1 counts that element's sites, in the structure's order.", "The formation energy is relative to Mn's fitted energy, Cr's fitted energy, Ti's fitted energy and O₂'s fitted energy.", "In our tests on oxides, the gap in r²SCAN with a U missed measured ones by 0.5 eV on average, and was about as often too wide as too narrow.", "r²SCAN+U can choose the wrong magnetic order, or give one to a crystal that really has none.", "With a U, an order of the d orbitals can distort a crystal far more than it really does."], "caution": "Some of these results are doubtful; see the notes after them.", "structure": {"cell": {"a": 5.709, "b": 5.716, "c": 8.939, "alpha": 89.47, "beta": 89.54, "gamma": 60.46}, "sites": [["Mn", "1a", 0, 0, 0], ["Mn", "1a", 0.1738, 0.1781, 0.5028], ["Mn", "1a", 0.5077, 0.9976, 0.9989], ["Cr", "1a", 0.1711, 0.6713, 0.4883], ["Cr", "1a", 0.4955, 0.4991, 0.0043], ["Cr", "1a", 0.6747, 0.6781, 0.5102], ["Ti", "1a", 0.0008, 0.4839, 0.2205], ["Ti", "1a", 0.6888, 0.173, 0.7219], ["O", "1a", 0.0064, 0.0061, 0.6116], ["O", "1a", 0.0228, 0.5016, 0.611], ["O", "1a", 0.1731, 0.1594, 0.1128], ["O", "1a", 0.1743, 0.6609, 0.1097], ["O", "1a", 0.2999, 0.3544, 0.3734], ["O", "1a", 0.3335, 0.8383, 0.8966], ["O", "1a", 0.3376, 0.8435, 0.4026], ["O", "1a", 0.3835, 0.3097, 0.8805], ["O", "1a", 0.5128, 0, 0.6107], ["O", "1a", 0.5166, 0.5016, 0.6085], ["O", "1a", 0.6703, 0.6571, 0.1087], ["O", "1a", 0.6747, 0.153, 0.1106], ["O", "1a", 0.8184, 0.8733, 0.8779], ["O", "1a", 0.8211, 0.311, 0.88], ["O", "1a", 0.8642, 0.3557, 0.383], ["O", "1a", 0.8642, 0.7888, 0.3757]], "relaxed_in": "r²SCAN+U (U = 1.7 eV on Mn, 1 eV on Cr and 1.4 eV on Ti)", "before_relaxation": {"source": "a calculated one from the Materials Project", "space_group": "Cm", "cell": {"a": 10.095, "b": 5.81, "c": 9.021, "beta": 90.06}, "sites": [["Mn", "2a", 0, 0, 0], ["Mn", "4b", 0.0856, 0.2546, 0.5007], ["Cr", "2a", 0.3366, 0, 0.4983], ["Cr", "4b", 0.2519, 0.2532, 0.9967], ["Ti", "2a", 0.5027, 0, 0.7818], ["Ti", "2a", 0.8403, 0, 0.283], ["O", "2a", 0.0025, 0, 0.3881], ["O", "2a", 0.1671, 0, 0.1019], ["O", "2a", 0.1669, 0, 0.6042], ["O", "2a", 0.3388, 0, 0.8914], ["O", "2a", 0.5073, 0, 0.3899], ["O", "2a", 0.6491, 0, 0.6235], ["O", "2a", 0.6932, 0, 0.1222], ["O", "2a", 0.8389, 0, 0.8893], ["O", "4b", 0.0884, 0.2542, 0.8895], ["O", "4b", 0.2561, 0.25, 0.3906], ["O", "4b", 0.4088, 0.2849, 0.1224], ["O", "4b", 0.4312, 0.2157, 0.6218]]}}, "values": {"formation_energy_eV_per_atom": -2.192, "energy_above_hull_meV_per_atom": 101, "band_gap_eV": 0.65, "gap_is_direct": false, "least_direct_gap_eV": 0.73, "density_g_per_cm3": 4.4, "volume_Å3_per_atom": 10.57, "magnetic_order": "ferromagnetic", "kind_of_order_is_decided_in_this_method": true, "net_moment_μB_per_formula_unit": 15.0, "dimensions_of_bonding": 3, "is_polar": true, "nearest_neighbours_Å": {"Cr–O": 1.83, "Ti–O": 1.86, "Mn–O": 1.88}, "neighbours": {"Mn1, Mn2 and Mn3": "6 O at 1.88 to 1.95 Å [MnO₆ octahedron, angles 81 to 99°]", "Cr1, Cr2 and Cr3": "6 O at 1.83 to 2.03 Å [CrO₆ octahedron, uneven bonds, angles 79 to 103°]", "Ti1 and Ti2": "6 O at 1.86 to 2.07 Å [TiO₆ octahedron, uneven bonds, angles 75 to 98°]", "O1, O4, O5, O8, O9, O11, O14 and O15": "1 Ti at 1.86 to 2.07 Å, 1 Mn at 1.88 to 1.95 Å and 1 Cr at 1.84 to 2.00 Å", "O2 and O7": "1 Mn at 1.88 to 1.89 Å and 2 Cr at 1.83 to 1.95 Å", "O3 and O13": "1 Ti at 1.89 to 2.04 Å and 2 Mn at 1.89 to 1.95 Å", "O6 and O12": "2 Mn at 1.89 Å and 1 Cr at 1.94 to 1.96 Å", "O10 and O16": "2 Cr at 1.84 to 2.03 Å and 1 Ti at 1.92 to 2.06 Å"}, "shortest_distances_of_other_pairs_Å": {"Mn–Cr": 2.81, "Mn–Mn": 2.82, "Cr–Cr": 2.82, "Mn–Ti": 2.93, "Cr–Ti": 2.99}, "lowest_mixture_of_other_formulas": [{"formula": "CrO2", "space_group": "P4_2/mnm", "share_of_atoms": 0.375, "formation_energy_eV_per_atom": -2.077, "structure_is_from": "the Materials Project"}, {"formula": "MnO2", "space_group": "P4_2/mnm", "share_of_atoms": 0.375, "formation_energy_eV_per_atom": -1.836, "structure_is_from": "the Materials Project"}, {"formula": "TiO2", "space_group": "I4_1/amd", "share_of_atoms": 0.25, "formation_energy_eV_per_atom": -3.301, "structure_is_from": "the Materials Project"}], "energy_above_that_mixture_meV_per_atom": 101}, "notes_on_the_results": {"notes": ["The crystal's relaxation began in space group Cm with 24 atoms in the primitive cell, and didn't keep that symmetry.", "Through their 6 O, Mn1 and Mn3 each share edges with 2 Mn, 2 Cr and 1 Ti, and corners with 2 Ti. Through its 6 O, Mn2 shares edges with 4 Cr and 1 Ti, and corners with 2 Ti. Through their 6 O, Cr1 and Cr3 each share edges with 2 Mn, 2 Cr and 1 Ti, and corners with 2 Ti. Through its 6 O, Cr2 shares edges with 4 Mn and 1 Ti, and corners with 2 Ti. Through its 6 O, Ti1 shares edges with 1 Mn and 2 Cr, and corners with 4 Mn and 2 Cr. Through its 6 O, Ti2 shares edges with 2 Mn and 1 Cr, and corners with 2 Mn and 4 Cr.", "The TiO₂ in the mixture lies 8 meV per atom below its usual form, which is in space group P4_2/mnm (COD 9001681).", "No other structure of this formula was found to lie lower.", "Occupations of the d shells' natural orbitals, out of 1 for each spin, with U = 1 eV on Cr and 1.7 eV on Mn and 1.4 eV on Ti: Mn2, majority 0.99 × 3, 0.53, 0.50 and minority 0.32, 0.31, 0.13, 0.11, 0.10; Mn1, majority 0.99 × 3, 0.52, 0.50 and minority 0.33, 0.31, 0.13, 0.11, 0.10; Mn3, majority 0.99 × 3, 0.52, 0.50 and minority 0.33, 0.30, 0.13, 0.11, 0.10; Cr2, majority 0.97 × 2, 0.44, 0.38, 0.37 and minority 0.33, 0.32, 0.20, 0.13, 0.12. Other sites are left out.", "The electrons with a U may settle in several states, and this is the lowest that a search found in this cell. The orbitals with a U have less symmetry than the starting structure, and the atoms were free to follow.", "The band gap is indirect, from a point near k = (−0.23, 0.18, 0.07) to the zone-boundary point k = (0, 0, 0.5). Both edges of the gap belong to the majority spin. The least direct gap within one spin lies at a point near k = (−0.23, 0.1, 0.06). Here k is in the reciprocal axes of the conventional cell."]}, "run_times": {"relaxation_and_ground_state": ["The learned potential PET-OMat, first guess at the structure, which DFT may not use (24 atoms): 9 s on 4 vCPUs (Intel Xeon).", "r²SCAN+U single point, 63 runs: from 13 s (24 atoms, 48 k-points, spin-polarised) to 1.9 min (24 atoms, 256 k-points, spin-polarised) on 16 vCPUs, summing to 40 min.", "r²SCAN+U search for the lowest filling of the orbitals, 3 runs (24 atoms, spin-polarised, light settings): from 37 s (12 k-points) to 15 min (16 k-points) on 4 vCPUs (AMD EPYC), summing to 17 min.", "r²SCAN+U relaxation, 3 runs (spin-polarised): from 31 s (24 atoms, 75 k-points, 2 steps) to 2.5 min (48 atoms, 98 k-points, 3 steps) on 16 vCPUs (AMD EPYC), summing to 5.1 min.", "r²SCAN+U single point with band energies, 2 runs (24 atoms, 196 k-points, spin-polarised): 79 s (bands at 67 k-points) and 2.3 min (bands at 276 k-points) on 16 vCPUs (AMD EPYC).", "Together these used 14 vCPU-hours."]}}